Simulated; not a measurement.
{"material": "amorphous Si₅₃Al₄₇ oxynitride with 25% N", "nominal_atomic_percent": {"Al": 18.3, "N": 15.27, "O": 45.8, "Si": 20.63}, "how_its_cells_were_made": "The learned potential PET-MAD-S 1.6 cooled 6 melts of about 101 atoms (starting temperature 3600 to 4300 K) at 80 to 94 K/ps, with its pressure corrected to DFT's, to 45% of their starting temperature, and then to 300 K in a few ps. VASP, in r²SCAN+rVV10 without spin, then relaxed each glass's atoms and volume at 0 K. Springs kept the hot anions from pairing. So fast a quench leaves more disorder than a real glass has, and the composition may really crystallise or unmix.", "cell": "Number 4 of 6. One cell's values scatter about the glass's.", "atoms_in_the_cell": {"Al": 18, "N": 16, "O": 47, "Si": 22}, "structure": {"method": "A learned potential's quench, last relaxed in r²SCAN+rVV10 by our DFT code.", "cubic_cell_side_angstrom": 10.853, "positions_angstrom": {"Al": [[9.42, 9.04, 4.91], [9.1, 8.64, 8.14], [10.81, 3.97, 7.08], [5.9, 3.76, 9.57], [9.79, 0.81, 6.97], [6.77, 7.43, 4.03], [9.19, 3.97, 3.28], [5.28, 5.13, 6.89], [2.83, 5.07, 8.81], [8.56, 10.06, 0.23], [6.06, 1.0, 10.79], [0.99, 3.99, 3.82], [3.63, 10.31, 10.34], [2.21, 4.96, 6.12], [4.7, 10.07, 6.98], [10.41, 1.05, 4.07], [8.92, 1.89, 9.77], [6.83, 1.06, 7.79]], "N": [[4.66, 2.27, 4.01], [6.5, 1.78, 6.15], [6.32, 10.15, 7.76], [7.75, 3.53, 4.24], [6.27, 5.12, 8.43], [2.79, 9.06, 3.7], [2.42, 5.51, 10.56], [0.08, 8.32, 4.17], [0.9, 0.13, 7.69], [2.31, 1.95, 8.58], [6.78, 5.89, 5.75], [10.38, 5.44, 3.58], [9.63, 9.76, 6.63], [7.2, 0.89, 3.61], [3.87, 0.84, 6.47], [1.16, 4.41, 1.99]], "O": [[5.59, 1.37, 1.55], [6.65, 4.03, 0.3], [2.29, 2.83, 0.21], [1.15, 9.57, 1.71], [0.81, 3.72, 5.58], [2.76, 4.31, 4.34], [4.22, 1.18, 10.31], [8.14, 7.07, 7.86], [7.73, 8.92, 4.25], [10.2, 9.79, 10.73], [7.5, 6.04, 3.27], [6.32, 2.06, 9.23], [4.58, 3.59, 6.37], [3.49, 10.14, 8.4], [5.24, 7.87, 3.48], [3.79, 4.03, 1.91], [1.87, 10.75, 10.31], [1.18, 6.28, 5.57], [3.59, 5.68, 7.25], [7.77, 9.65, 1.72], [9.3, 7.03, 5.55], [5.26, 4.87, 3.91], [6.02, 7.72, 9.23], [10.6, 1.53, 10.09], [4.09, 3.73, 9.42], [8.55, 1.08, 8.2], [8.0, 6.12, 10.34], [1.41, 4.66, 7.83], [1.64, 9.06, 6.18], [0.03, 6.57, 0.78], [0.92, 0.12, 4.57], [7.93, 0.85, 10.84], [9.27, 4.8, 6.9], [2.39, 7.24, 1.76], [5.68, 10.1, 10.37], [9.16, 4.61, 1.49], [8.07, 9.19, 9.53], [3.68, 9.44, 1.01], [5.01, 10.47, 3.58], [8.88, 3.62, 9.9], [10.8, 8.26, 8.27], [9.19, 1.51, 5.42], [10.62, 2.33, 7.68], [10.46, 2.67, 3.38], [1.53, 8.22, 10.34], [9.45, 10.49, 3.62], [4.62, 8.9, 5.76]], "Si": [[1.63, 6.87, 0.36], [0.45, 9.39, 7.23], [3.25, 2.37, 9.89], [0.9, 9.64, 0.1], [4.42, 9.07, 4.17], [8.15, 4.59, 0.1], [7.62, 1.95, 4.91], [10.7, 5.4, 1.85], [4.1, 3.83, 3.49], [8.36, 6.04, 6.51], [2.46, 4.27, 0.96], [2.67, 0.56, 7.63], [6.43, 9.3, 9.18], [1.38, 9.38, 4.57], [2.59, 8.85, 2.03], [0.7, 1.47, 8.83], [7.89, 10.27, 3.18], [5.52, 1.07, 3.1], [4.82, 2.1, 5.77], [10.79, 6.73, 4.68], [6.82, 4.94, 4.26], [7.02, 6.45, 9.07]]}}, "density": {"method": "The volume that VASP's r²SCAN+rVV10 gave after the learned potential's quench.", "known_error": "It was 4% from the measured density (root mean square) in 45 oxide glasses and dense films.", "g_per_cm3": 2.7}, "thermal_conductivity": {"method": "Calculated by the harmonic theory of Allen and Feldman, in r²SCAN+rVV10 without spin, by our plane-wave PAW DFT code. That relaxed the cell's atoms again at its volume, to 0.003 eV/Å, and found its force constants by perturbation theory, at 500 eV and Γ. They were interpolated to 4×4×4 wavevectors, with the long-ranged forces of the Born charges. A mode's diffusivity sums its couplings to the others by the heat flux, and we gave that sum's delta function a Gaussian's standard deviation of 1.6 meV, which is four spacings of the lower half of the modes. The modes have Bose–Einstein statistics, and the structure is frozen at every temperature. Anharmonicity, the long free paths of sound waves, any electrons' heat and a film's interfaces are left out.", "known_error": "It usually reads low, and it failed its check on films. For about 55 bulk oxide glasses at room temperature, it gave a median 0.8 of the measured value, and 0.65 to 1.1 for eight in ten. About a quarter of those were measured as diffusivities, which we multiplied by our own heat capacities. For 19 oxide and nitride films the median was 0.8 too, but that range was 0.5 to 1.6, and it predicted the changes between one laboratory's films no better than assuming none. In–Zn and In–Ga–Zn oxides read 0.45 to 0.75, and no oxide of Hf or Zr could be checked. Other temperatures are nearly unchecked, and the cold values can be much lower still, as Si₃N₄'s was at 100 K.", "at_300_k_w_per_m_k": 1.07, "along_x_y_and_z_at_300_k_w_per_m_k": [1.14, 1.03, 1.03], "by_temperature_w_per_m_k": {"100 K": 0.448, "150 K": 0.676, "200 K": 0.846, "250 K": 0.971, "300 K": 1.07, "400 K": 1.19, "500 K": 1.27, "600 K": 1.31}}, "dielectric_response": {"method": "Perturbation theory in r²SCAN+rVV10 by our DFT code, on a shifted 2×2×2 mesh, with the ions' part from the harmonic modes at Γ. One soft mode can dominate that part in a cell.", "known_error": "These weren't themselves checked against measurements. In 356 oxide cells both constants were a median 2% above those of a method in VASP, whose static constant erred by about 25% against measured oxides. That one was 1.6 to 1.8 times too high for five of nine films with much La or Zr, and only 0.4 to 0.6 of the four highest measured constants, those of Nb₂O₅, SrTa₂O₆, LaLuO₃ and a bismuth borate.", "electronic_dielectric_constant": 2.77, "static_dielectric_constant": 6.21, "mean_born_charges_e": {"Al": 2.72, "N": -2.12, "O": -1.78, "Si": 3.11}}, "run_times": ["r²SCAN+rVV10 relaxation, perturbation theory with a field and Allen–Feldman sums in our DFT code (103 atoms): 467 s on 16 vCPUs (AMD EPYC)."]}